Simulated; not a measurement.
{"formula": "Mn5Rh6Si", "space_group": "Immm", "property": "relaxed structure and formation energy", "method": {"name": "r²SCAN", "program": "dft", "known_error": "On magnetic metals in our tests, it missed measured formation enthalpies by 0.08 eV per atom and volumes by 2% on average. Its competing phases and elements may have used any of our builds. Put on one zero, their energies agreed within 0.13 meV per atom in nine of ten, but about one magnetic run in fifty ended in another state."}, "notes": ["A learned potential took the relaxation's first steps, and DFT finished it. No distortion of lower symmetry was looked for, except any that an order of spins or orbitals brings, so the crystal may be unstable against one.", "The hull is built from a list of measured and predicted phases of these elements, in the same method. Most of those were relaxed by a learned potential and then loosely by DFT, which in a few left the potential's cell as it was.", "In our tests the cohesive energies of 22 transition metals missed by 0.4 eV per atom on average, and a compound carries its elements' errors in proportion.", "The states at the Fermi level are averaged over about 0.1 eV.", "A label such as Mn1 counts that element's sites, in the structure's order.", "The formation energy is relative to antiferromagnetic δ-Mn (lower in r²SCAN than its usual form), fcc Rh and diamond Si.", "Our list of phases has no other structure of this formula, so none was compared.", "r²SCAN can give a metal moments that are too large, or that the real one lacks, and can choose the wrong order.", "r²SCAN's large moments on Mn made several metals' volumes over 5% too large in our tests."], "caution": "Some of these results are doubtful; see the notes after them.", "structure": {"cell": {"a": 4.213, "b": 6.175, "c": 12.661}, "sites": [["Mn", "2a", 0, 0, 0], ["Mn", "4i", 0, 0, 0.3253], ["Mn", "4j", 0.5, 0, 0.1622], ["Rh", "4h", 0, 0.2282, 0.5], ["Rh", "8l", 0, 0.2599, 0.1613], ["Si", "2d", 0.5, 0, 0.5]], "relaxed_in": "r²SCAN", "before_relaxation": {"source": "a calculated one from the Alexandria database", "space_group": "Immm", "cell": {"a": 4.274, "b": 6.051, "c": 12.826}, "sites": [["Mn", "2a", 0, 0, 0], ["Mn", "4i", 0, 0, 0.3299], ["Mn", "4j", 0.5, 0, 0.1653], ["Rh", "4h", 0, 0.2396, 0.5], ["Rh", "8l", 0, 0.2555, 0.1634], ["Si", "2d", 0.5, 0, 0.5]]}}, "values": {"formation_energy_eV_per_atom": -0.566, "energy_above_hull_meV_per_atom": 0, "cohesive_energy_eV_per_atom": 5.02, "band_gap_eV": 0.0, "states_at_fermi_level_per_eV_per_atom": 0.45, "unenhanced_sommerfeld_coefficient_mJ_per_K2_per_mol_of_atoms": 1.06, "density_g_per_cm3": 9.28, "volume_Å3_per_atom": 13.72, "magnetic_order": "antiferromagnetic", "kind_of_order_is_decided_in_this_method": true, "net_moment_μB_per_formula_unit": 0.0, "dimensions_of_bonding": 3, "is_polar": false, "nearest_neighbours_Å": {"Rh–Si": 2.52, "Mn–Rh": 2.58}, "neighbours": {"Mn1": "8 Rh (4 at 2.60 and 4 at 2.69 Å) and 4 Mn at 2.94 Å", "Mn2": "8 Rh (4 at 2.58 and 4 at 2.62 Å), 4 Mn (2 at 2.95 and 2 at 3.09 Å) and 2 Si at 3.05 Å", "Mn3": "8 Rh (6 at 2.65 and 2 at 2.68 Å) and 6 Mn (2 at 2.94, 2 at 2.95 and 2 at 3.09 Å)", "Rh1": "2 Si at 2.53 Å, 6 Mn (2 at 2.62, 2 at 2.65 and 2 at 2.69 Å) and 5 Rh (1 at 2.82 and 4 at 2.94 Å)", "Rh2": "1 Si at 2.52 Å, 7 Mn at 2.58 to 2.68 Å and 5 Rh (2 at 2.94, 1 at 2.97 and 2 at 3.08 Å)", "Si": "8 Rh (4 at 2.52 and 4 at 2.53 Å) [cube]"}, "lowest_mixture_of_other_formulas": [{"formula": "Mn3Rh4Si", "space_group": "I4/mmm", "share_of_atoms": 0.667, "formation_energy_eV_per_atom": -0.621, "structure_is_from": "Alexandria"}, {"formula": "MnRh", "space_group": "Pm-3m", "share_of_atoms": 0.333, "formation_energy_eV_per_atom": -0.42, "structure_is_from": "the Materials Project"}], "energy_above_that_mixture_meV_per_atom": -12}, "notes_on_the_results": {"notes": ["The relaxed crystal is itself among the listed phases, one built by analogy with a form of Mn₅Co₆Si.", "In its magnetic order, a distortion shifts atoms by up to 0.02 Å, which is averaged out in the structure that is given."]}, "run_times": {"relaxation_and_ground_state": ["The learned potential PET-OMat, first guess at the structure, which DFT may not use (12 atoms): 8 s on 4 vCPUs (AMD EPYC).", "r²SCAN single point, 9 runs (12 atoms, spin-polarised): from 13 s (72 k-points) to 31 s (192 k-points, light settings) on 4 vCPUs (AMD EPYC), summing to 3.0 min.", "r²SCAN single point, 21 runs (spin-polarised): from 8 s (24 atoms, 96 k-points, light settings) to 55 s (24 atoms, 288 k-points) on 16 vCPUs, summing to 7.5 min.", "r²SCAN relaxation, 4 runs (spin-polarised): from 13 s (12 atoms, 243 k-points, 5 steps) to 55 s (24 atoms, 135 k-points, 6 steps) on 16 vCPUs (AMD EPYC), summing to 2.6 min.", "r²SCAN single point with band energies (24 atoms, 288 k-points, bands at 130 k-points, spin-polarised): 92 s on 16 vCPUs (AMD EPYC).", "Together these used 3.3 vCPU-hours."]}}